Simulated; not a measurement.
{"formula": "Zr2V3Co", "space_group": "Amm2", "property": "orbital make-up of the electronic states", "method": {"name": "r²SCAN, with Löwdin's projections of the states", "program": "our DFT code", "known_error": "In our tests on 61 crystals, our DFT code and VASP agreed within 0.05 eV on a centre and 1 point on a share nine times in ten, but another choice of orbitals often changes a share by 10 to 60% of itself, and typically moves a centre by 0.1 eV, or by 0.3 for an early metal's d and 0.7 for a metal's p."}, "notes": ["Our DFT code projects the states on free atoms' orbitals, made orthogonal by Löwdin's method, and our own script averages over energy, so counts and shares are approximate.", "A shell's centre is the mean energy of the middle 80% of its filled states, over all its element's atoms, and its marks are the means around their 10% and 90% points. Its count includes its share of the bonds, so a formally empty shell has one too.", "Energies are from the Fermi level, and states are counted down to −12 eV, or −17 for Zr 4d and V 3d. A shell may have gaps between its marks, so its centre is a mean and needn't be a level. Weight in a distant band can pull a mark far out, and the centre too.", "Densities of states are of both spins, and are converged to about 5%, except beside narrow peaks and in dips. Those at the Fermi level are averaged over about 0.1 eV, so beside a steep edge they take in its tail.", "The rest of the states lies in shells that aren't named, such as most elements' outer s, or in no orbital, as between the atoms. Most metals' empty p shells aren't projected on, so their neighbours' counts and shares take in part of that weight.", "The remaining notes are on the crystal's structure and ground state.", "r²SCAN puts the magnetic metals Cr, Fe and Co too low in energy beside many of their compounds, so one that has been made can seem unstable, most of all where that element is among its competing phases."], "caution": "The crystal's structure or ground state is in some doubt; see the notes after the results.", "values": {"filled_shells": {"Zr 4d": {"electrons_per_atom": 3.2, "centre_eV": -1.6, "lower_mark_eV": -3.4, "upper_mark_eV": -0.3}, "V 3d": {"electrons_per_atom": 4.0, "centre_eV": -1.28, "lower_mark_eV": -2.9, "upper_mark_eV": -0.3}, "Co 3d": {"electrons_per_atom": 7.9, "centre_eV": -2.02, "lower_mark_eV": -3.1, "upper_mark_eV": -0.9}}, "states_at_the_fermi_level_per_eV_per_atom": 0.92, "mean_states_per_eV_per_atom_in_ranges_from_the_fermi_level": {"−1.5 to 0 eV": 1.6, "−0.3 to 0 eV": 1.15, "0 to 0.3 eV": 0.96, "0 to 1.5 eV": 1.0}, "shares_at_the_fermi_level_percent": {"V 3d": 48, "Zr 4d": 27, "Co 3d": 10, "the rest": 16}, "states_at_the_fermi_level_per_eV_per_atom_of_its_element": {"Zr 4d": 0.73, "V 3d": 0.88, "Co 3d": 0.53}}, "structure": {"cell": {"a": 8.314, "b": 5.245, "c": 8.709}, "sites": [["Zr", "4c", 0.1944, 0, 0], ["Zr", "4c", 0.3224, 0, 0.3325], ["V", "2a", 0, 0, 0.5051], ["V", "2b", 0.5, 0, 0.8579], ["V", "4c", 0.2669, 0, 0.6675], ["V", "4d", 0, 0.2512, 0.2512], ["Co", "4e", 0.5, 0.2498, 0.5884]], "relaxed_in": "r²SCAN", "starting_structure": "a calculated one, made by putting other elements into a structure from the Materials Project or the Crystallography Open Database and relaxing it with the learned potential PET-OMat"}, "ground_state": {"method": "r²SCAN", "program": "our DFT code", "energy_above_hull_meV_per_atom": 32, "magnetic_order": "ferrimagnetic", "kind_of_order_is_decided_in_this_method": false}, "notes_on_the_results": {"notes": ["Within 1.5 eV of the Fermi level the density of states, per eV and atom and averaged over about 0.1 eV, is highest (1.91) at −0.60 eV. It stays above half of that from −2.28 to −0.03 eV, which reaches beyond those 1.5 eV. Within 1.5 eV of the Fermi level it is lowest (0.77) at +0.35 eV.", "The remaining notes are on the crystal's structure and ground state.", "Another structure of this formula, one built by analogy with a form of Zr₂V₃Fe, in space group R-3m, lies 20 meV per atom below the crystal.", "DFT often gives a metal weak moments that the real one lacks, so this one's may not be real."]}, "run_times": {"this_property": ["Our DFT code, r²SCAN single point with density of states (12 atoms, 320 k-points, 1,800-point k-mesh for the density of states, spin-polarised): 6.1 min on 16 vCPUs (Intel Xeon)."]}}